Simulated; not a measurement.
{"formula": "VSbO4", "space_group": "I4_1md", "property": "Bader charges", "method": {"name": "r²SCAN, with Bader's analysis of the density", "program": "our DFT code", "known_error": "In our tests on over 100 crystals, our DFT code's and VASP's mean charges of an element differed by 0.01 e in the median, and by about 0.3 e at most, in perchlorates, where our DFT code's match a calculation with all the electrons."}, "notes": ["A Bader charge is not an oxidation state: in a salt it's usually smaller, and in an alloy it also counts how the atoms share the space.", "Our own script averages the atoms' charges, and gives any maximum of the density on a bond between two like atoms of a non-metal or metalloid to those atoms.", "The values leave out spin–orbit coupling.", "The remaining notes are on the crystal's structure and ground state.", "r²SCAN can choose the wrong magnetic order, or give one to a crystal that really has none."], "caution": "The crystal's structure or ground state is in some doubt; see the notes after the results.", "structure": {"cell": {"a": 6.517, "c": 6.215}, "sites": [["V", "4a", 0, 0, 0], ["Sb", "4a", 0, 0, 0.4862], ["O", "8b", 0, 0.1923, 0.7371], ["O", "8b", 0, 0.1983, 0.2463]], "relaxed_in": "r²SCAN", "starting_structure": "a calculated one from the Materials Project"}, "values": {"mean_charges_e": {"V": 1.99, "Sb": 3.07, "O": -1.26}, "mean_basin_volumes_Å3": {"V": 8.0, "Sb": 9.0, "O": 12.2}}, "ground_state": {"method": "r²SCAN", "program": "our DFT code", "energy_above_hull_meV_per_atom": 0, "magnetic_order": "ferromagnetic"}, "notes_on_the_results": {"notes": ["The remaining notes are on the crystal's structure and ground state.", "The gap depends on the magnetic order: on the k-points of the final runs in r²SCAN, an order with opposed spins at +2.3 meV per V has a gap about 0.3 eV wider than the given order's.", "Without a U, the gap in r²SCAN of a compound with moments on an open d shell can be several times too narrow."]}, "run_times": {"this_property": ["Our DFT code, r²SCAN single point with Bader charges (12 atoms, 256 k-points, spin-polarised): 36 s on 4 vCPUs (AMD EPYC)."]}}